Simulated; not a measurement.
{"formula": "MgP", "space_group": "P4_2/mnm", "property": "electronic permittivity and Born charges", "method": {"name": "HSE06 perturbation theory, with the ions held, on the structure from r²SCAN", "program": "dft", "known_error": "In our tests of HSE06 on 19 crystals without moments, the electronic permittivity was typically 2% from the measured one, and at worst 35% too low."}, "notes": ["The indices and the reflectance, at normal incidence, hold well below the gap and above the vibrations, and the polarisability is by Clausius and Mossotti's relation. A single permittivity is a mean over directions, and the single index and the reflectance follow from the mean electronic permittivity. The principal indices are listed lowest first, and the birefringence is their spread.", "Tensors have x along a and y in the plane of a and b, and a Born tensor is that of the atom at its site's listed position, with a row for each direction of the field.", "The structure's stability wasn't tested in HSE06."], "caution": "Some of these results are doubtful; see the notes after them.", "structure": {"cell": {"a": 5.305, "c": 6.412}, "sites": [["Mg", "4d", 0, 0.5, 0.25], ["P", "4f", 0.1488, 0.1488, 0]], "relaxed_in": "r²SCAN", "starting_structure": "a calculated one from the Alexandria database"}, "values": {"electronic_permittivity": 6.42, "refractive_index": 2.53, "principal_refractive_indices": [2.498, 2.552, 2.552], "birefringence": 0.054, "reflectance_below_the_gap": 0.188, "electronic_polarisability_Å3_per_formula_unit": 6.93, "electronic_permittivity_tensor": [[6.51, 0, 0], [0, 6.51, 0], [0, 0, 6.24]], "born_charges_e": [{"site": "Mg", "mean": 1.82, "tensor": [[1.78, 0.16, 0], [-0.16, 1.78, 0], [0, 0, 1.92]]}, {"site": "P", "mean": -1.82, "tensor": [[-1.78, 0.6, 0], [0.6, -1.78, 0], [0, 0, -1.92]]}]}, "ground_state": {"method": "r²SCAN", "program": "dft", "energy_above_hull_meV_per_atom": 76, "magnetic_order": "none"}, "notes_on_the_results": {"notes": ["Where the gap without exact exchange is narrow or closed, as it is here, HSE06's electronic permittivity can be far off.", "The remaining notes are on the crystal's structure and ground state.", "At its size, the gap in r²SCAN is typically 20 to 40% too narrow, by our tests, and can be under half the real one."]}, "run_times": {"this_property": ["HSE06 single point (8 atoms, 36 k-points): 8 s on 16 vCPUs (Intel Xeon).", "HSE06 DFPT permittivity and Born charges with their ground state (8 atoms, 36 k-points, further k-points of its own for the field's response): 84 s on 16 vCPUs (Intel Xeon).", "Together these used 25 vCPU-minutes."]}}